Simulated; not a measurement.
{"formula": "Ca3Al2Sb4", "space_group": "C2/c", "property": "relaxed structure and formation energy", "method": {"name": "r²SCAN+rVV10", "program": "dft"}, "notes": ["A learned potential took the relaxation's first steps, and DFT finished it. No distortion of lower symmetry was looked for, except any that an order of spins or orbitals brings, so the crystal may be unstable against one.", "The values with spin–orbit coupling rest on a further run, with no atom moved. All the others leave it out.", "The hull is built from a list of measured and predicted phases of these elements, in the same method. Most of those were relaxed by a learned potential and then loosely by DFT, which in a few left the potential's cell as it was.", "A label such as Ca1 counts that element's sites, in the structure's order.", "The formation energy is relative to fcc Ca, fcc Al and rhombohedral Sb.", "Without spin–orbit coupling, a narrow gap in r²SCAN+rVV10 of a compound of Sb, Te, Hg or Tl can be too wide as well as too narrow."], "values": {"formation_energy_eV_per_atom": -0.828, "energy_above_hull_meV_per_atom": 18, "cohesive_energy_eV_per_atom": 3.64, "band_gap_eV": 0.72, "gap_is_direct": false, "least_direct_gap_eV": 0.82, "density_g_per_cm3": 4.16, "volume_Å3_per_atom": 29.35, "magnetic_order": "none", "formation_energy_with_spin_orbit_eV_per_atom": -0.827, "band_gap_with_spin_orbit_eV": 0.64, "least_direct_gap_with_spin_orbit_eV": 0.75, "dimensions_of_bonding": 3, "is_polar": false, "nearest_neighbours_Å": {"Al–Sb": 2.64, "Ca–Sb": 3.08}, "neighbours": {"Ca1": "6 Sb (2 at 3.08, 2 at 3.23 and 2 at 3.30 Å) and 2 Al at 3.63 Å", "Ca2": "6 Sb at 3.13 to 3.58 Å and 2 Al at 3.66 and 3.76 Å", "Al": "4 Sb at 2.64 to 2.71 Å, 1 Al at 3.27 Å and 3 Ca (1 at 3.63, 1 at 3.66 and 1 at 3.76 Å)", "Sb1": "2 Al at 2.70 and 2.71 Å (74° apart) and 5 Ca at 3.19 to 3.58 Å", "Sb2": "2 Al at 2.64 and 2.65 Å (114° apart) and 4 Ca at 3.08 to 3.23 Å"}, "shortest_distances_of_other_pairs_Å": {"Ca–Ca": 3.91}, "lowest_mixture_of_other_formulas": [{"formula": "Ca3AlSb3", "space_group": "Pnma", "share_of_atoms": 0.778, "formation_energy_eV_per_atom": -1.02, "structure_is_from": "the Materials Project"}, {"formula": "AlSb", "space_group": "F-43m", "share_of_atoms": 0.222, "formation_energy_eV_per_atom": -0.238, "structure_is_from": "the Materials Project"}], "energy_above_that_mixture_meV_per_atom": 18}, "structure": {"cell": {"a": 13.874, "b": 10.863, "c": 7.015, "beta": 92.21}, "sites": [["Ca", "4e", 0, 0.1027, 0.25], ["Ca", "8f", 0.1226, 0.3751, 0.9868], ["Al", "8f", 0.2047, 0.124, 0.5876], ["Sb", "8f", 0.1086, 0.3315, 0.4805], ["Sb", "8f", 0.1517, 0.0915, 0.9411]], "relaxed_in": "r²SCAN+rVV10", "before_relaxation": {"source": "a guess, made by putting other elements into another crystal's structure, and relaxing or resizing it with learned potentials", "space_group": "C2/c", "cell": {"a": 13.913, "b": 10.892, "c": 7.067, "beta": 92.02}, "sites": [["Ca", "4e", 0, 0.1027, 0.25], ["Ca", "8f", 0.1226, 0.3743, 0.9901], ["Al", "8f", 0.2043, 0.1243, 0.5895], ["Sb", "8f", 0.1086, 0.3315, 0.4793], ["Sb", "8f", 0.1518, 0.0907, 0.9417]]}}, "notes_on_the_results": {"notes": ["Another structure of this formula, one from Alexandria in space group Pnnm, lies 14 meV per atom below the crystal. That structure has a formation energy of −0.841 eV per atom and 28.9 Å³ per atom, and is listed with 18 atoms in its primitive cell. On its own mesh of k-points, that structure's gap is 0.4 eV in r²SCAN+rVV10 (a full calculation, which looks between those k-points, may find it up to 1 eV narrower, or closed).", "The relaxed crystal is itself among the listed phases, one built by analogy with a form of Ca₃Al₂As₄.", "No moments survive from a start with parallel spins.", "The band gap is indirect, from Γ to a point near k = (0.29, 0, −0.01). At their nearest, the two edges' k-points lie 0.13 Å⁻¹ apart. The least direct gap lies at a point near k = (0.14, 0, −0.01). Here k is in the reciprocal axes of the conventional cell."], "on_the_method": {"known_error": "On compounds with a large volume per atom in our tests, it missed measured formation enthalpies by 0.06 eV per atom and volumes by 1.7% on average. Its competing phases and elements may have used any of our builds. Put on one zero, their energies agreed within 0.13 meV per atom in nine of ten, but about one magnetic run in fifty ended in another state."}}, "run_times": {"relaxation_and_ground_state": ["The learned potential PET-MAD, first guess at the structure, which DFT may not use (18 atoms): 10 s on 4 vCPUs (AMD EPYC).", "r²SCAN+rVV10 single point, 2 runs (18 atoms): 11 s (24 k-points, spin-polarised) and 14 s (90 k-points) on 16 vCPUs (AMD EPYC).", "r²SCAN+rVV10 single point (18 atoms, 24 k-points): 15 s on 4 vCPUs (AMD EPYC).", "r²SCAN+rVV10 relaxation (18 atoms, 36 k-points, 5 steps): 18 s on 16 vCPUs (AMD EPYC).", "r²SCAN+rVV10 single point with band energies, 3 runs (18 atoms, 48 k-points): from 10 s (bands at 15 k-points) to 27 s (bands at 84 k-points) on 16 vCPUs (AMD EPYC), summing to 50 s.", "r²SCAN+rVV10+SOC single point with band energies (18 atoms, 24 k-points, bands at 12 k-points): 22 s on 16 vCPUs (AMD EPYC).", "Together these used 32 vCPU-minutes."]}}